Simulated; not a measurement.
{"formula": "Ba2Co12Si7", "space_group": "P-6", "property": "relaxed structure and formation energy", "method": {"name": "r²SCAN", "program": "dft", "known_error": "On magnetic metals in our tests, it missed measured formation enthalpies by 0.08 eV per atom and volumes by 2% on average. Its competing phases and elements may have used any of our builds. Put on one zero, their energies agreed within 0.13 meV per atom in nine of ten, but about one magnetic run in fifty ended in another state."}, "notes": ["The hull is built from a list of measured and predicted phases of these elements, in the same method. Most of those were relaxed by a learned potential and then loosely by DFT, which in a few left the potential's cell as it was.", "In our tests the cohesive energies of 22 transition metals missed by 0.4 eV per atom on average, and a compound carries its elements' errors in proportion.", "The states at the Fermi level are averaged over about 0.1 eV.", "A label such as Ba1 counts that element's sites, in the structure's order.", "The formation energy is relative to bcc Ba, ferromagnetic fcc Co (lower in r²SCAN than its usual form) and diamond Si.", "Our list of phases has no other structure of this formula, so none was compared.", "r²SCAN puts the magnetic metals Cr, Fe and Co too low in energy beside many of their compounds, so one that has been made can seem unstable, most of all where that element is among its competing phases. In our tests, the formation energies of CoSb, Co₂P, Zr₂Co, HfCo₂, FeGe, FeSi and Cr₃Si lay about 0.1 to 0.2 eV per atom above measured ones, but those of Pt's alloys with Cr or Fe (CrPt₃, FePt, FePt₃ and Fe₃Pt) lay about as far below.", "r²SCAN can give a metal moments that are too large, or that the real one lacks, and can choose the wrong order."], "values": {"formation_energy_eV_per_atom": -0.136, "energy_above_hull_meV_per_atom": 207, "cohesive_energy_eV_per_atom": 4.59, "band_gap_eV": 0.0, "states_at_fermi_level_per_eV_per_atom": 0.66, "unenhanced_sommerfeld_coefficient_mJ_per_K2_per_mol_of_atoms": 1.55, "density_g_per_cm3": 6.91, "volume_Å3_per_atom": 13.48, "magnetic_order": "ferromagnetic", "kind_of_order_is_decided_in_this_method": true, "net_moment_μB_per_formula_unit": 7.83, "dimensions_of_bonding": 3, "is_polar": false, "nearest_neighbours_Å": {"Co–Si": 2.17, "Ba–Co": 3.05}, "neighbours": {"Ba1": "12 Co (6 at 3.13, 3 at 3.20 and 3 at 3.22 Å), 6 Si at 3.14 Å and 2 Ba at 3.79 Å", "Ba2": "9 Co (6 at 3.05 and 3 at 3.23 Å) and 6 Si at 3.17 Å [3 more Si at 3.68 Å]", "Co1": "4 Si (2 at 2.30 and 2 at 2.47 Å), 3 Co (1 at 2.42 and 2 at 2.73 Å) and 3 Ba (2 at 3.05 and 1 at 3.22 Å) [2 more Co at 3.17 Å]", "Co2": "4 Si (1 at 2.17, 1 at 2.21 and 2 at 2.29 Å), 7 Co (1 at 2.42, 4 at 2.71 and 2 at 2.73 Å) and 1 Ba at 3.20 Å", "Co3": "4 Si (2 at 2.30 and 2 at 2.50 Å), 5 Co (1 at 2.55 and 4 at 2.73 Å) and 3 Ba (2 at 3.13 and 1 at 3.23 Å)", "Co4": "5 Si (1 at 2.35, 2 at 2.46 and 2 at 2.49 Å) and 7 Co (1 at 2.55 and 6 at 2.71 Å)", "Si1": "9 Co (3 at 2.17 and 6 at 2.46 Å)", "Si2": "7 Co at 2.21 to 2.49 Å, 1 Si at 3.09 Å and 2 Ba at 3.17 Å [1 more Ba at 3.80 Å]", "Si3": "7 Co at 2.29 to 2.50 Å and 2 Ba at 3.14 Å [1 more Ba at 3.68 Å]"}, "lowest_mixture_of_other_formulas": [{"formula": "Co3Si", "space_group": "Fm-3m", "share_of_atoms": 0.476, "formation_energy_eV_per_atom": -0.24, "structure_is_by_analogy": true}, {"formula": "BaCoSi", "space_group": "P4/nmm", "share_of_atoms": 0.286, "formation_energy_eV_per_atom": -0.401, "structure_is_by_analogy": true}, {"formula": "CoSi", "space_group": "P2_13", "share_of_atoms": 0.238, "formation_energy_eV_per_atom": -0.479, "structure_is_from": "the Materials Project"}], "energy_above_that_mixture_meV_per_atom": 207}, "structure": {"cell": {"a": 9.294, "c": 3.785}, "sites": [["Ba", "1a", 0, 0, 0], ["Ba", "1d", "1/3", "2/3", 0.5], ["Co", "3j", 0.1074, 0.3874, 0], ["Co", "3j", 0.3974, 0.1914, 0], ["Co", "3k", 0.0367, 0.7518, 0.5], ["Co", "3k", 0.5746, 0.139, 0.5], ["Si", "1e", "2/3", "1/3", 0], ["Si", "3j", 0.0355, 0.6102, 0], ["Si", "3k", 0.2867, 0.0368, 0.5]], "relaxed_in": "r²SCAN", "before_relaxation": {"source": "a guess, made by putting other elements into a known structure and scaling its cell", "space_group": "P-6", "cell": {"a": 9.32, "c": 3.747}, "sites": [["Ba", "1a", 0, 0, 0], ["Ba", "1d", "1/3", "2/3", 0.5], ["Co", "3j", 0.1026, 0.3864, 0], ["Co", "3j", 0.3898, 0.2059, 0], ["Co", "3k", 0.0467, 0.7626, 0.5], ["Co", "3k", 0.554, 0.1223, 0.5], ["Si", "1e", "2/3", "1/3", 0], ["Si", "3j", 0.0624, 0.6164, 0], ["Si", "3k", 0.2692, 0.0407, 0.5]]}}, "notes_on_the_results": {"notes": ["DFT reaches this structure both by itself and after a learned potential has taken the relaxation's first steps. No distortion of lower symmetry was looked for, except any that an order of spins or orbitals brings, so the crystal may be unstable against one."]}, "run_times": {"relaxation_and_ground_state": ["The learned potential PET-OMat, first guess at the structure, which DFT may not use (21 atoms): 7 s on 4 vCPUs (AMD EPYC).", "r²SCAN single point, 2 runs (21 atoms): 31 s (144 k-points, light settings) and 1.8 min (54 k-points, spin-polarised) on 4 vCPUs (Intel Xeon).", "r²SCAN single point, 15 runs (spin-polarised): from 26 s (21 atoms, 144 k-points, light settings) to 3.5 min (42 atoms, 189 k-points) on 16 vCPUs (Intel Xeon), summing to 16 min.", "r²SCAN relaxation, 4 runs (spin-polarised, 7 steps): from 30 s (21 atoms, 63 k-points) to 2.8 min (42 atoms, 80 k-points) on 16 vCPUs, summing to 6.5 min.", "r²SCAN single point, 4 runs (21 atoms, spin-polarised): from 1.8 min (144 k-points, light settings) to 4.1 min (54 k-points) on 16 vCPUs, summing to 10 min.", "r²SCAN single point with band energies (21 atoms, 378 k-points, bands at 113 k-points, spin-polarised): 2.0 min on 16 vCPUs (Intel Xeon).", "Together these used 9.5 vCPU-hours."]}}